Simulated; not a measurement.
{"formula": "Ni(VO)2(PO4)2", "space_group": "P2_1/c", "property": "relaxed structure and formation energy", "method": {"name": "r²SCAN+U (U = 2.4 eV on Ni and 1 eV on V)", "program": "dft", "known_error": "On oxides and halides with a U in our tests, it missed measured formation enthalpies by 0.03 eV per atom and volumes by 1% on average. Its competing phases and elements may have used any of our builds. Put on one zero, their energies agreed within 0.13 meV per atom in nine of ten, but about one magnetic run in fifty ended in another state."}, "notes": ["A learned potential took the relaxation's first steps, and DFT finished it. No distortion of lower symmetry was looked for, except any that an order of spins or orbitals brings, so the crystal may be unstable against one.", "The hull is built from a list of measured and predicted phases of these elements, in the same method. Most of those were relaxed by a learned potential and then loosely by DFT, which in a few left the potential's cell as it was.", "The energies of the metals with a U, and of O₂, F₂ and Cl₂, each have a shift that is fitted to measured formation enthalpies.", "A label such as O1 counts that element's sites, in the structure's order.", "The formation energy is relative to Ni's fitted energy, V's fitted energy, black P (measured enthalpies usually start from red P or else from white P, which lies higher) and O₂'s fitted energy.", "Its gap is called direct or indirect in the zone of the magnetic cell, which is twice as large as the crystal's primitive cell and folds its bands.", "In our tests on oxides, the gap in r²SCAN with a U missed measured ones by 0.5 eV on average, and was about as often too wide as too narrow.", "r²SCAN+U can choose the wrong magnetic order, or give one to a crystal that really has none."], "caution": "Some of these results are doubtful; see the notes after them.", "structure": {"cell": {"a": 7.278, "b": 7.261, "c": 7.362, "beta": 120.01}, "sites": [["Ni", "2a", 0, 0, 0], ["V", "4e", 0.2596, 0.2226, 0.4589], ["P", "4e", 0.252, 0.6244, 0.2502], ["O", "4e", 0.0552, 0.7478, 0.6469], ["O", "4e", 0.2247, 0.0018, 0.9056], ["O", "4e", 0.231, 0.1576, 0.2307], ["O", "4e", 0.2651, 0.5081, 0.0861], ["O", "4e", 0.4429, 0.7493, 0.8626]], "relaxed_in": "r²SCAN+U (U = 2.4 eV on Ni and 1 eV on V)", "before_relaxation": {"source": "a calculated one from the Materials Project", "space_group": "P2_1/c", "cell": {"a": 7.249, "b": 7.226, "c": 7.321, "beta": 119.82}, "sites": [["Ni", "2a", 0, 0, 0], ["V", "4e", 0.2592, 0.2219, 0.4599], ["P", "4e", 0.2525, 0.6253, 0.2511], ["O", "4e", 0.056, 0.7475, 0.6471], ["O", "4e", 0.2232, 0.002, 0.9049], ["O", "4e", 0.229, 0.157, 0.2269], ["O", "4e", 0.2672, 0.5092, 0.0872], ["O", "4e", 0.4432, 0.7492, 0.8651]]}}, "values": {"formation_energy_eV_per_atom": -2.367, "energy_above_hull_meV_per_atom": 0, "band_gap_eV": 1.71, "gap_is_direct": false, "least_direct_gap_eV": 1.72, "density_g_per_cm3": 3.77, "volume_Å3_per_atom": 11.23, "magnetic_order": "antiferromagnetic", "kind_of_order_is_decided_in_this_method": true, "net_moment_μB_per_formula_unit": 0.0, "dimensions_of_bonding": 3, "is_polar": false, "nearest_neighbours_Å": {"P–O": 1.52, "V–O": 1.66, "Ni–O": 2.03}, "neighbours": {"Ni": "6 O (2 at 2.03, 2 at 2.04 and 2 at 2.07 Å) [NiO₆ octahedron, angles 78 to 102°]", "V": "6 O (1 at 1.66, 4 at 1.90 to 2.03 and 1 at 2.28 Å) [VO₆ octahedron, uneven bonds, angles 74 to 105°]", "P": "4 O (2 at 1.52 and 2 at 1.55 Å)", "O1 and O2": "1 P at 1.55 Å, 1 V at 2.03 Å and 1 Ni at 2.03 to 2.07 Å", "O3": "2 V at 1.66 and 2.28 Å and 1 Ni at 2.04 Å", "O4 and O5": "1 P at 1.52 Å and 1 V at 1.90 to 1.91 Å (P–O–V 149 to 152°)"}, "shortest_distances_of_other_pairs_Å": {"Ni–V": 2.88, "V–V": 3.7}, "lowest_mixture_of_other_formulas": [{"formula": "V4O5(PO4)2", "space_group": "P1", "share_of_atoms": 0.633, "formation_energy_eV_per_atom": -2.478, "structure_is_from": "the Materials Project"}, {"formula": "Ni2P2O7", "space_group": "P2_1/c", "share_of_atoms": 0.367, "formation_energy_eV_per_atom": -2.1, "structure_is_from": "the Materials Project"}], "energy_above_that_mixture_meV_per_atom": -28}, "notes_on_the_results": {"notes": ["Through its 6 O, Ni shares faces with 2 V, and corners with 2 V and 4 P. Through its 6 O, V shares a face with 1 Ni, and corners with 1 Ni, 2 V (V–O–V 139°) and 4 P. Through its 4 O, P shares corners with 2 Ni and 4 V.", "Another structure of this formula, one from the Materials Project in space group P2_1/c too, lies 5 meV per atom below the crystal, which counts as a tie, and has nearly the same volume.", "Occupations of the d shells' natural orbitals, out of 1 for each spin, with U = 2.4 eV on Ni and 1 eV on V: Ni, majority 1.00 × 2, 0.99 × 2, 0.98 and minority 1.00 × 2, 0.99, 0.14, 0.13; V, majority 0.99, 0.35, 0.28, 0.27, 0.22 and minority 0.30, 0.23, 0.22, 0.18, 0.10.", "The electrons with a U may settle in several states, and this is the lowest that a search found in this cell."]}, "run_times": {"relaxation_and_ground_state": ["The learned potential PET-OMat, first guess at the structure, which DFT may not use (30 atoms): 17 s on 4 vCPUs (AMD EPYC).", "r²SCAN+U single point, 28 runs (spin-polarised): from 7 s (30 atoms, 36 k-points, light settings) to 41 s (60 atoms, 60 k-points) on 16 vCPUs, summing to 7.2 min.", "r²SCAN+U single point (30 atoms, 36 k-points, light settings): 14 s on 4 vCPUs (AMD EPYC).", "r²SCAN+U search for the lowest filling of the orbitals, 2 runs (spin-polarised, light settings): 37 s (60 atoms, 4 k-points) and 72 s (30 atoms, 8 k-points) on 4 vCPUs (AMD EPYC).", "r²SCAN+U relaxation (30 atoms, 32 k-points, spin-polarised, 7 steps): 26 s on 16 vCPUs (AMD EPYC).", "r²SCAN+U single point with band energies, 3 runs (60 atoms, 60 k-points, spin-polarised): from 80 s (bands at 34 k-points) to 1.9 min (bands at 68 k-points) on 16 vCPUs (AMD EPYC), summing to 4.7 min.", "Together these used 3.4 vCPU-hours."]}}